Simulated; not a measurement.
{"formula": "Ga2Se3", "space_group": "Cc", "property": "the gap in a hybrid whose share of exact exchange follows the crystal's screening", "method": {"name": "a dielectric-dependent hybrid, starting from the crystal as relaxed in r²SCAN", "program": "dft", "run_in": "DD-r²SCANH with spin–orbit coupling", "in_general": "DD-r²SCANH is r²SCAN with a share 1/ε∞ of exact exchange at every range. Elements beyond Ni bring spin–orbit coupling, except beside some lanthanides. Zero-point motion, narrowing wide gaps by up to 1 eV, is omitted. Allowing for both, over 39 solids (Riemelmoser et al., 2026, Nat. Commun. 17, 8323) its mean error was 0.1 eV for gaps under 4.5 eV and 0.4 above. HSE06 rivals it only below 2 eV. The DFT code gives the permittivity and the levels, and our own scripts find the band edges among them.", "caveats": ["This hybrid has no fitted number, but its authors chose r²SCAN as its base by agreement with measured band gaps, and this crystal may have been among those compared."]}, "notes": ["The DFT code calculated the crystal as relaxed in r²SCAN, with no atom moved, in the dielectric-dependent hybrid DD-r²SCANH, which here is r²SCAN with 14.4% exact exchange at every range."], "structure": {"cell": {"a": 6.727, "b": 11.829, "c": 6.696, "beta": 108.6}, "sites": [["Ga", "4a", 0, 0.085, 0], ["Ga", "4a", 0.032, 0.2514, 0.5036], ["Se", "4a", 0.1342, 0.4146, 0.3631], ["Se", "4a", 0.145, 0.2565, 0.8898], ["Se", "4a", 0.1617, 0.0782, 0.3849]], "relaxed_in": "r²SCAN", "starting_structure": "a measured one from the Crystallography Open Database"}, "values": {"band_gap_by_DD-r²SCANH_in_eV": 2.37, "excess_of_the_least_direct_gap_over_the_band_gap_by_DD-r²SCANH_in_eV": 0, "electronic_permittivity_by_r²SCAN": 6.94}, "notes_on_the_results": {"notes": ["That share is the inverse of the electronic permittivity, which by perturbation theory in r²SCAN is 6.94, the mean of the principal values 6.78, 6.81 and 7.22.", "Band gap in DD-r²SCANH, with spin–orbit coupling: 2.37 eV, direct, at Γ. Without the coupling the band gap is 2.42 eV. The change that the coupling makes was found on a coarser k-mesh."]}, "run_times": {"this_calculation": ["r²SCAN DFPT permittivity and Born charges with their ground state (10 atoms, 4×4×4 k-mesh, 6×6×6 k-mesh for the density and further k-points of its own for the field's response): 11 min on 4 vCPUs (Intel Xeon Platinum 8175M).", "r²SCAN-based global hybrid single point with band energies, 2 runs (10 atoms): 43 s (3×3×3 k-mesh, bands at 5 k-points) and 65 s (36 k-points, bands at 3 k-points) on 16 vCPUs (AMD EPYC).", "r²SCAN+SOC single point with band energies (10 atoms, 3×3×3 k-mesh, with a search for the band edges over many further k-points): 47 s on 16 vCPUs (AMD EPYC).", "r²SCAN-based global hybrid+SOC single point with band energies (10 atoms, 3×3×3 k-mesh, bands at 1 k-point): 3.7 min on 32 vCPUs (AMD EPYC).", "Together these used 3.4 vCPU-hours."]}}